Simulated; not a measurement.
{"formula": "CrPd2Pt", "space_group": "P4/mmm", "property": "orbital make-up of the electronic states", "method": {"name": "r²SCAN, with Löwdin's projections of the states", "program": "our DFT code", "known_error": "In our tests on 61 crystals, our DFT code and VASP agreed within 0.05 eV on a centre and 1 point on a share nine times in ten, but another choice of orbitals often changes a share by 10 to 60% of itself, and typically moves a centre by 0.1 eV, or by 0.3 for an early metal's d and 0.7 for a metal's p."}, "notes": ["Our DFT code projects the states on free atoms' orbitals, made orthogonal by Löwdin's method, and our own script averages over energy, so counts and shares are approximate.", "A shell's centre is the mean energy of the middle 80% of its filled states, over all its element's atoms, and its marks are the means around their 10% and 90% points. Its count includes its share of the bonds, so a formally empty shell has one too.", "Energies are from the Fermi level, and states are counted down to −12 eV, or −17 for Cr 3d. A shell may have gaps between its marks, so its centre is a mean and needn't be a level. Weight in a distant band can pull a mark far out, and the centre too.", "Densities of states are of both spins, and are converged to about 5%, except beside narrow peaks and in dips. Those at the Fermi level are averaged over about 0.1 eV, so beside a steep edge they take in its tail.", "The rest of the states lies in shells that aren't named, such as most elements' outer s, or in no orbital, as between the atoms. Most metals' empty p shells aren't projected on, so their neighbours' counts and shares take in part of that weight.", "These states are calculated without spin–orbit coupling, which would split Pt 5d.", "The remaining notes are on the crystal's structure and ground state.", "r²SCAN puts the magnetic metals Cr, Fe and Co too low in energy beside many of their compounds, so one that has been made can seem unstable, most of all where that element is among its competing phases.", "r²SCAN can give a metal moments that are too large, or that the real one lacks, and can choose the wrong order."], "structure": {"cell": {"a": 3.898, "c": 3.894}, "sites": [["Cr", "1a", 0, 0, 0], ["Pd", "2e", 0, 0.5, 0.5], ["Pt", "1c", 0.5, 0.5, 0]], "relaxed_in": "r²SCAN", "starting_structure": "a calculated one from the Alexandria database"}, "values": {"filled_shells": {"Cr 3d": {"electrons_per_atom": 4.8, "centre_eV": -2.0, "lower_mark_eV": -4.7, "upper_mark_eV": -0.4}, "Pd 4d": {"electrons_per_atom": 9.3, "centre_eV": -2.97, "lower_mark_eV": -5.1, "upper_mark_eV": -0.8}, "Pt 5d": {"electrons_per_atom": 9.0, "centre_eV": -3.24, "lower_mark_eV": -5.2, "upper_mark_eV": -0.8}}, "states_at_the_fermi_level_per_eV_per_atom": 1.22, "mean_states_per_eV_per_atom_in_ranges_from_the_fermi_level": {"−1.5 to 0 eV": 1.25, "−0.3 to 0 eV": 1.43, "0 to 0.3 eV": 0.89, "0 to 1.5 eV": 0.48}, "shares_at_the_fermi_level_percent": {"Pd 4d": 43, "Cr 3d": 27, "Pt 5d": 23, "the rest": 7}, "states_at_the_fermi_level_per_eV_per_atom_of_its_element": {"Cr 3d": 1.29, "Pd 4d": 1.04, "Pt 5d": 1.14}}, "ground_state": {"method": "r²SCAN", "program": "our DFT code", "energy_above_hull_meV_per_atom": 12, "magnetic_order": "antiferromagnetic"}, "notes_on_the_results": {"notes": ["Within 1.5 eV of the Fermi level the density of states, per eV and atom and averaged over about 0.1 eV, is highest (1.47) at −0.20 eV. Within 1.5 eV of the Fermi level it is lowest (0.15) at the upper end of that range."]}, "run_times": {"this_property": ["Our DFT code, r²SCAN single point with density of states (8 atoms, 9×9×9 k-mesh, 17×17×17 k-mesh for the density of states, spin-polarised): 46 s on 16 vCPUs (AMD EPYC)."]}}